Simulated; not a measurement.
{"formula": "Sr2Cu4BiAs3", "space_group": "P-4m2", "property": "electric field gradients and quadrupole couplings", "method": {"name": "r²SCAN", "program": "dft", "known_error": "In our tests on 74 crystals, 83 quadrupole couplings of various elements lay typically 10% from the measured ones, and within 25% four times in five, though small ones can be far off."}, "notes": ["The gradients are for atoms at rest. Vzz is the tensor's principal value of largest size. A coupling is the size of eQVzz/h, for the isotope's tabulated quadrupole moment Q (Stone, IAEA, INDC(NDS)-0833, 2021, and for Bi arXiv:2503.19488). A site's number counts its element's sites in the structure's order. The gradients are calculated with harder PAW data than usual, which can change the gradients at elements other than Bi by about a tenth.", "Spin–orbit coupling is left out, which can move the gradients at and beside Bi. In our tests it moved some heavy elements' by next to nothing, and Bi's in Bi₂Se₃ by over half."], "structure": {"cell": {"a": 4.371, "c": 10.5}, "sites": [["Sr", "2g", 0, 0.5, 0.2281], ["Cu", "1a", 0, 0, 0], ["Cu", "1b", 0.5, 0.5, 0], ["Cu", "2g", 0, 0.5, 0.6483], ["Bi", "1c", 0.5, 0.5, 0.5], ["As", "1d", 0, 0, 0.5], ["As", "2g", 0, 0.5, 0.8752]], "relaxed_in": "r²SCAN", "starting_structure": "a calculated one from the Alexandria database"}, "values": {"sites": {"Sr": {"Vzz_1e21_V_per_m2": 2.18, "asymmetry": 0.04, "isotope": "87Sr", "quadrupole_coupling_size_MHz": 16.1, "highest_NQR_line_MHz": 2.68}, "Cu1": {"Vzz_1e21_V_per_m2": 0.83, "asymmetry": 0.0, "isotope": "63Cu", "quadrupole_coupling_size_MHz": 4.42, "highest_NQR_line_MHz": 2.21}, "Cu2": {"Vzz_1e21_V_per_m2": 0.91, "asymmetry": 0.0, "isotope": "63Cu", "quadrupole_coupling_size_MHz": 4.83, "highest_NQR_line_MHz": 2.42}, "Cu3": {"Vzz_1e21_V_per_m2": -4.21, "asymmetry": 0.18, "isotope": "63Cu", "quadrupole_coupling_size_MHz": 22.4, "highest_NQR_line_MHz": 11.2}, "Bi": {"Vzz_1e21_V_per_m2": -73.0, "asymmetry": 0.0, "Vzz_axis": "along c", "isotope": "209Bi", "quadrupole_coupling_size_MHz": 745, "highest_NQR_line_MHz": 124}, "As1": {"Vzz_1e21_V_per_m2": -15.2, "asymmetry": 0.0, "isotope": "75As", "quadrupole_coupling_size_MHz": 114, "highest_NQR_line_MHz": 57.1}, "As2": {"Vzz_1e21_V_per_m2": -0.65, "asymmetry": 0.65, "isotope": "75As", "quadrupole_coupling_size_MHz": 4.86, "highest_NQR_line_MHz": 2.6}}}, "ground_state": {"method": "r²SCAN", "program": "dft", "energy_above_hull_meV_per_atom": 65, "magnetic_order": "none"}, "notes_on_the_results": {"notes": ["By Löwdin's projections, Bi's p orbital along the axis of Vzz holds 1.38 electrons, and the two across it 1.01 each on average. These counts move charge from anions to cations, so they compare only between sites with like neighbours, and to about 0.03 electron. In our tests such counts followed large changes of a gradient, but not always those of about 10%.", "At Sr, Cu1, Cu2, Cu3, As1 and As2, a coarser mesh of k-points may change the gradient by up to a quarter, or by 0.04 × 10²¹ V/m² where it is small."]}, "run_times": {"this_property": ["r²SCAN single point with electric field gradients, 2 runs (10 atoms, 800 eV cutoff): 59 s (968 k-points) and 89 s (1,960 k-points) on 16 vCPUs (AMD EPYC).", "r²SCAN single point (10 atoms, 432 k-points): 75 s on 4 vCPUs (Intel Xeon).", "Together these used 44 vCPU-minutes."]}}